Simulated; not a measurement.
{"formula": "Ba2VO3(PO4)", "space_group": "Cm", "property": "infrared spectrum", "method": {"name": "r²SCAN, from the harmonic vibrations at Γ and the Born charges", "program": "dft", "known_error": "In our tests of r²SCAN on 200 measured infrared and Raman lines of 41 crystals, half of the frequencies were within 1.6% and nine in ten within 7%, soft ones worst, but no intensity was compared with a measurement."}, "notes": ["By symmetry, the optical modes are 17A′ + 13A″, seen in both Raman and infrared spectra.", "Only a few kinds of bond are examined in naming a mode's motion, so it may also stretch others.", "The lines are at their harmonic, transverse frequencies, and a negative one is imaginary. Stability away from Γ wasn't calculated. Intensities are areas, averaged over directions and for a mole of the formula as it's written. A relative one has the largest as 100. Brackets give the direction of the field that is absorbed. Only the main shares of the kinetic energy are given.", "The remaining notes are on the crystal's structure and ground state.", "In our tests on thirteen oxides of pentavalent V, the gap in r²SCAN was from 13% narrower than the measured one to 30% wider, and more often wider."], "caution": "Some of these results are doubtful; see the notes after them.", "values": {"infrared_active_lines": 30, "strongest_line_cm-1": 831, "its_intensity_km_per_mol": 1637, "total_intensity_km_per_mol": 8850, "highest_polar_longitudinal_frequency_cm-1": 1122, "lines": [{"frequency_cm-1": -9, "symmetry": "A″ (∥ b)", "relative_intensity": 0, "raman_active": true, "kinetic_energy": "Ba 86%"}, {"frequency_cm-1": 73, "symmetry": "A′ (⊥ b)", "relative_intensity": 0, "raman_active": true, "kinetic_energy": "O 47%, Ba 43%"}, {"frequency_cm-1": 86, "symmetry": "A′ (⊥ b)", "relative_intensity": 3, "raman_active": true, "kinetic_energy": "O 71%, Ba 20%"}, {"frequency_cm-1": 88, "symmetry": "A″ (∥ b)", "relative_intensity": 4, "raman_active": true, "kinetic_energy": "O 72%, Ba 20%"}, {"frequency_cm-1": 112, "symmetry": "A″ (∥ b)", "relative_intensity": 0, "raman_active": true, "kinetic_energy": "Ba 83%"}, {"frequency_cm-1": 119, "symmetry": "A′ (⊥ b)", "relative_intensity": 15, "raman_active": true, "kinetic_energy": "O 43%, Ba 38%"}, {"frequency_cm-1": 138, "symmetry": "A″ (∥ b)", "relative_intensity": 0, "raman_active": true, "kinetic_energy": "O 100%"}, {"frequency_cm-1": 141, "symmetry": "A′ (⊥ b)", "relative_intensity": 0, "raman_active": true, "kinetic_energy": "O 46%, Ba 43%"}, {"frequency_cm-1": 142, "symmetry": "A″ (∥ b)", "relative_intensity": 0, "raman_active": true, "kinetic_energy": "O 84%"}, {"frequency_cm-1": 155, "symmetry": "A′ (⊥ b)", "relative_intensity": 18, "raman_active": true, "kinetic_energy": "O 41%, Ba 36%"}, {"frequency_cm-1": 173, "symmetry": "A″ (∥ b)", "relative_intensity": 11, "raman_active": true, "kinetic_energy": "O 65%, Ba 24%"}, {"frequency_cm-1": 200, "symmetry": "A″ (∥ b)", "relative_intensity": 7, "raman_active": true, "kinetic_energy": "O 62%, Ba 24%"}, {"frequency_cm-1": 261, "symmetry": "A′ (⊥ b)", "relative_intensity": 0, "raman_active": true, "kinetic_energy": "O 81%"}, {"frequency_cm-1": 285, "symmetry": "A′ (⊥ b)", "relative_intensity": 0, "raman_active": true, "kinetic_energy": "O 79%"}, {"frequency_cm-1": 292, "symmetry": "A″ (∥ b)", "relative_intensity": 0, "raman_active": true, "kinetic_energy": "O 89%"}, {"frequency_cm-1": 348, "symmetry": "A′ (⊥ b)", "relative_intensity": 0, "raman_active": true, "kinetic_energy": "O 89%"}, {"frequency_cm-1": 383, "symmetry": "A′ (⊥ b)", "relative_intensity": 3, "raman_active": true, "kinetic_energy": "O 91%"}, {"frequency_cm-1": 393, "symmetry": "A″ (∥ b)", "relative_intensity": 0, "raman_active": true, "kinetic_energy": "O 92%"}, {"frequency_cm-1": 423, "symmetry": "A′ (⊥ b)", "relative_intensity": 24, "raman_active": true, "kinetic_energy": "O 66%, V 33%"}, {"frequency_cm-1": 424, "symmetry": "A″ (∥ b)", "relative_intensity": 0, "raman_active": true, "kinetic_energy": "O 99%"}, {"frequency_cm-1": 517, "symmetry": "A′ (⊥ b)", "relative_intensity": 4, "raman_active": true, "kinetic_energy": "O 73%, P 27%"}, {"frequency_cm-1": 540, "symmetry": "A″ (∥ b)", "relative_intensity": 6, "raman_active": true, "kinetic_energy": "O 76%, P 24%"}, {"frequency_cm-1": 612, "symmetry": "A′ (⊥ b)", "relative_intensity": 17, "raman_active": true, "kinetic_energy": "P 51%, O 41%"}, {"frequency_cm-1": 831, "symmetry": "A′ (⊥ b)", "relative_intensity": 100, "raman_active": true, "kinetic_energy": "O 72%, V 26%"}, {"frequency_cm-1": 844, "symmetry": "A″ (∥ b)", "relative_intensity": 78, "raman_active": true, "kinetic_energy": "O 64%, V 36%"}, {"frequency_cm-1": 854, "symmetry": "A′ (⊥ b)", "relative_intensity": 96, "raman_active": true, "kinetic_energy": "O 76%, V 21%"}, {"frequency_cm-1": 955, "symmetry": "A′ (⊥ b)", "relative_intensity": 31, "raman_active": true, "kinetic_energy": "O 86%", "motion": "stretches P–O"}, {"frequency_cm-1": 991, "symmetry": "A′ (⊥ b)", "relative_intensity": 3, "raman_active": true, "kinetic_energy": "O 94%", "motion": "stretches P–O"}, {"frequency_cm-1": 1056, "symmetry": "A″ (∥ b)", "relative_intensity": 57, "raman_active": true, "kinetic_energy": "O 55%, P 45%", "motion": "stretches P–O"}, {"frequency_cm-1": 1066, "symmetry": "A′ (⊥ b)", "relative_intensity": 62, "raman_active": true, "kinetic_energy": "O 57%, P 43%", "motion": "stretches P–O"}]}, "structure": {"cell": {"a": 7.762, "b": 10.134, "c": 4.956, "beta": 99.31}, "sites": [["Ba", "4b", 0, 0.2009, 0], ["V", "2a", 0.306, 0, 0.5603], ["P", "2a", 0.7226, 0, 0.4216], ["O", "2a", 0.1748, 0, 0.257], ["O", "2a", 0.5332, 0, 0.5114], ["O", "2a", 0.8559, 0, 0.6836], ["O", "4b", 0.2658, 0.1368, 0.7326], ["O", "4b", 0.2342, 0.3746, 0.2533]], "relaxed_in": "r²SCAN", "starting_structure": "a calculated one from the Open Quantum Materials Database"}, "ground_state": {"method": "r²SCAN", "program": "dft", "energy_above_hull_meV_per_atom": 74, "magnetic_order": "none"}, "notes_on_the_results": {"notes": ["The second strongest line, at 854 cm⁻¹, is 96% as strong as the strongest, so a small error could make them change places.", "The Born charges, as means over directions and each element's atoms, are 2.83 for Ba, 3.59 for V, 3.97 for P and −1.89 for O. A line's dipole needn't follow from the mean Born charges, since their principal values run from −4.56 to −0.69 for O.", "The lowest vibration at Γ, at 9i cm⁻¹, is too near zero to tell whether the crystal would distort.", "The remaining notes are on the crystal's structure and ground state.", "The crystal's relaxation moved far from the starting structure."]}, "run_times": {"this_property": ["r²SCAN DFPT Γ-point phonons, permittivity and Born charges with their ground state (11 atoms, 48 k-points, further k-points of its own for the field's response): 29 s on 16 vCPUs (Intel Xeon)."]}}